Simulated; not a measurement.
{"series": "Added F atoms in amorphous In–Ga–Zn oxides with Ga:Zn = 1:2", "what_changes": "In's share of the cations, and the rate of cooling where the members' names differ in it", "about": "These values are gathered from the members' own records, and the series may have further members that aren't given here. A pair of members is compared in the methods that have both. The methods disagree on it if two put it in opposite orders, each by more than any stated margin, and it's otherwise too close to tell if one is within that margin. Signs are counted likewise. A percentage is null where the mean size is within the margin. Agreement between methods doesn't show that they're right.", "quantities": [{"quantity": "the mean over sites of the barrier of the lowest hop found at charge −1 (F moves to another place), in eV", "methods_and_checks": ["Plane-wave PAW DFT in our DFT code, in periodic amorphous cells of about 72 metal atoms that a learned potential quenched and r²SCAN relaxed. r²SCAN found the structures, and the hybrids are single points there. DD-PBE0 has 1/ε∞ of exact exchange, and HISS is a double range-separated hybrid. Each site is an O that was chosen at random, apart from its cell's others. \"HSE06, relaxed\" is no single point, but has each structure converged again in HSE06. At each charge DFT relaxed starting structures about the site. Where a first round of those gave a form of the wanted sort, with an even number of electrons, a learned potential proposed more. The lowest form of that sort was taken, which needn't be the lowest in the cell. Where hops were searched, it then settled, step by step, into any lower minimum that it reaches with its charge kept, either over less than 0.2 eV or, if that minimum is no hop away, by a way no higher than its lowest hop. The film wasn't annealed about it. Only the ion F⁻ was searched, between the film's atoms or in the place of an O that it pushes out. The first starts lay within about 3.5 Å of the chosen O, and were followed wherever they relaxed to. A hop moves the defect by over 1.5 Å, or changes which anions are bonded to each other. It keeps its charge all the way, and in r²SCAN has a barrier back of at least 0.15 eV. Ways on which the charge leaves for a band weren't aimed at, and don't count. A move of under 2.5 Å counts only if the ion both loses a metal and gains one. Changing places with an O was hardly searched. A hop may only cross the void that it's in, and leaving that can take several times as much, so the lowest doesn't show how mobile it is. A hop's barrier is r²SCAN's highest saddle over the start, with no zero-point energy or correction for images. Where it has several, those within 0.1 eV of that one were tested too, and some lower ones, as where its prefactor is large. Its rate adds the waiting time over any of them that lengthens the wait by a quarter or more in some method. An untested one may still be the slowest. A rate is along that one way, and counts no time in any minimum but the start. A hop's end may fall further. A single hop may be undone, so these aren't the activation energies of diffusion. A hop is a site's lowest of its sort in r²SCAN, even where the defect would sooner ionise. A site has no value where none of that sort was converged, and may have none where its search suggests a lower one, so those that have one needn't be typical. Nor has it one in a method in which the hop is shallow, with a filled level at its start or a counted saddle over the conduction edge or within 0.3 eV of it. Of a site's hops that end with the same sort of bonds among anions, only the lowest counts, and none does where a lower way was left unjoined. Two sites that lead to one form and hop count once. The methods share their sites, so they can agree on a difference that is only the sites' scatter. At 14 sites of seven such defects in two compositions, r²SCAN's search was repeated with about twice the starts and paths. Two, of F and Cl in an O's place, found lower starts and hadn't ended. Of the others' 14 lowest barriers, eight stayed within 0.05 eV, and six fell, by 3 to 23%, so a lower hop is often missed. Converged again in cells four times as large, in r²SCAN at the lower cutoff, 13 barriers moved by 0.06 eV (root mean square; 4% of their mean), and one of them by about 20%. Another, which moves 26 atoms, didn't converge there. At the same structures, 94 r²SCAN barriers, none of them O₂'s, differed in VASP by 0.05 eV (root mean square; 4% of their mean), and the oxide ion's by 9%. Against the RPA at the same structures, 131 barriers of F, Cl, N₂ and the oxide ion differed by 8% in r²SCAN, 4% in HSE06, 5% in DD-PBE0 and 14% in HISS (root mean squares, over their mean of 1.3 eV). These defects' prefactors weren't tested, and nor was the harmonic approximation. We know of no measured barrier or rate that is surely this defect's, so these values are unchecked."], "members": [{"member": "In:Ga:Zn = 0:1:2, cooled at 30 K/ps", "note": "Over 11 of 14 sites, with a standard error of about 0.11.", "r²SCAN": 0.92, "HSE06": 0.94, "DD-PBE0": 0.97, "HISS": 1.02, "HSE06, relaxed": 0.94}, {"member": "In:Ga:Zn = 1:3:6, cooled at 10 K/ps", "note": "Over 14 of 16 sites, with a standard error of about 0.13.", "r²SCAN": 0.79, "HSE06": 0.82, "DD-PBE0": 0.83, "HISS": 0.88, "HSE06, relaxed": 0.82}, {"member": "In:Ga:Zn = 1:1:2, cooled at 30 K/ps", "note": "Over 13 of 16 sites, with a standard error of about 0.10.", "r²SCAN": 1.08, "HSE06": 1.09, "DD-PBE0": 1.1, "HISS": 1.11, "HSE06, relaxed": 1.09}, {"member": "In:Ga:Zn = 2:1:2, cooled at 10 K/ps", "note": "Over 12 of 14 sites, with a standard error of about 0.11.", "r²SCAN": 0.74, "HSE06": 0.73, "DD-PBE0": 0.73, "HISS": 0.75, "HSE06, relaxed": 0.73}, {"member": "In:Ga:Zn = 3:1:2, cooled at 10 K/ps", "note": "Over 13 of 14 sites, with a standard error of about 0.13.", "r²SCAN": 0.99, "HSE06": 0.99, "DD-PBE0": 0.99, "HISS": 1.02, "HSE06, relaxed": 0.99}], "agreement": {"margin": 0.18, "all methods": {"on_each_member's_sign": {"agree": 5, "disagree": 0}, "on_each_pair's_order": {"agree": 3, "disagree": 0, "too_close_to_tell": 7}}, "HSE06 against r²SCAN": {"on_each_member's_sign": {"agree": 5, "disagree": 0}, "on_each_pair's_order": {"agree": 3, "disagree": 0, "too_close_to_tell": 7}, "mean_difference": 0.01, "mean_absolute_difference_as_percent_of_the_mean_size": 1.5, "mean_absolute_difference_in_changes_between_members_as_percent_of_their_mean_size": null}, "DD-PBE0 against r²SCAN": {"on_each_member's_sign": {"agree": 5, "disagree": 0}, "on_each_pair's_order": {"agree": 3, "disagree": 0, "too_close_to_tell": 7}, "mean_difference": 0.02, "mean_absolute_difference_as_percent_of_the_mean_size": 2.7, "mean_absolute_difference_in_changes_between_members_as_percent_of_their_mean_size": null}, "HISS against r²SCAN": {"on_each_member's_sign": {"agree": 5, "disagree": 0}, "on_each_pair's_order": {"agree": 3, "disagree": 0, "too_close_to_tell": 7}, "mean_difference": 0.052, "mean_absolute_difference_as_percent_of_the_mean_size": 5.8, "mean_absolute_difference_in_changes_between_members_as_percent_of_their_mean_size": null}, "HSE06, relaxed against r²SCAN": {"on_each_member's_sign": {"agree": 5, "disagree": 0}, "on_each_pair's_order": {"agree": 3, "disagree": 0, "too_close_to_tell": 7}, "mean_difference": 0.01, "mean_absolute_difference_as_percent_of_the_mean_size": 1.5, "mean_absolute_difference_in_changes_between_members_as_percent_of_their_mean_size": null}}}, {"quantity": "the mean over sites of log10 of the rate per second of the lowest hop found at charge −1 (F moves to another place), at 400 °C", "methods_and_checks": ["Plane-wave PAW DFT in our DFT code, in periodic amorphous cells of about 72 metal atoms that a learned potential quenched and r²SCAN relaxed. r²SCAN found the structures, and the hybrids are single points there. DD-PBE0 has 1/ε∞ of exact exchange, and HISS is a double range-separated hybrid. Each site is an O that was chosen at random, apart from its cell's others. \"HSE06, relaxed\" is no single point, but has each structure converged again in HSE06. At each charge DFT relaxed starting structures about the site. Where a first round of those gave a form of the wanted sort, with an even number of electrons, a learned potential proposed more. The lowest form of that sort was taken, which needn't be the lowest in the cell. Where hops were searched, it then settled, step by step, into any lower minimum that it reaches with its charge kept, either over less than 0.2 eV or, if that minimum is no hop away, by a way no higher than its lowest hop. The film wasn't annealed about it. Only the ion F⁻ was searched, between the film's atoms or in the place of an O that it pushes out. The first starts lay within about 3.5 Å of the chosen O, and were followed wherever they relaxed to. A hop moves the defect by over 1.5 Å, or changes which anions are bonded to each other. It keeps its charge all the way, and in r²SCAN has a barrier back of at least 0.15 eV. Ways on which the charge leaves for a band weren't aimed at, and don't count. A move of under 2.5 Å counts only if the ion both loses a metal and gains one. Changing places with an O was hardly searched. A hop may only cross the void that it's in, and leaving that can take several times as much, so the lowest doesn't show how mobile it is. A hop's barrier is r²SCAN's highest saddle over the start, with no zero-point energy or correction for images. Where it has several, those within 0.1 eV of that one were tested too, and some lower ones, as where its prefactor is large. Its rate adds the waiting time over any of them that lengthens the wait by a quarter or more in some method. An untested one may still be the slowest. A rate is along that one way, and counts no time in any minimum but the start. A hop's end may fall further. A single hop may be undone, so these aren't the activation energies of diffusion. A hop is a site's lowest of its sort in r²SCAN, even where the defect would sooner ionise. A site has no value where none of that sort was converged, and may have none where its search suggests a lower one, so those that have one needn't be typical. Nor has it one in a method in which the hop is shallow, with a filled level at its start or a counted saddle over the conduction edge or within 0.3 eV of it. Of a site's hops that end with the same sort of bonds among anions, only the lowest counts, and none does where a lower way was left unjoined. Rates are from harmonic transition-state theory with quantum modes and no thermal expansion, times Skodje and Truhlar's tunnelling factor for a parabolic barrier. A prefactor is one saddle's rate divided by exp(−barrier/kT), so it includes the zero-point energy, which the barrier leaves out. Every method's rate has r²SCAN's prefactor, in which any other mode within 15 cm⁻¹ of zero counts as 15. Two sites that lead to one form and hop count once. The methods share their sites, so they can agree on a difference that is only the sites' scatter. At 14 sites of seven such defects in two compositions, r²SCAN's search was repeated with about twice the starts and paths. Two, of F and Cl in an O's place, found lower starts and hadn't ended. Of the others' 14 lowest barriers, eight stayed within 0.05 eV, and six fell, by 3 to 23%, so a lower hop is often missed. Converged again in cells four times as large, in r²SCAN at the lower cutoff, 13 barriers moved by 0.06 eV (root mean square; 4% of their mean), and one of them by about 20%. Another, which moves 26 atoms, didn't converge there. At the same structures, 94 r²SCAN barriers, none of them O₂'s, differed in VASP by 0.05 eV (root mean square; 4% of their mean), and the oxide ion's by 9%. Against the RPA at the same structures, 131 barriers of F, Cl, N₂ and the oxide ion differed by 8% in r²SCAN, 4% in HSE06, 5% in DD-PBE0 and 14% in HISS (root mean squares, over their mean of 1.3 eV). These defects' prefactors weren't tested, and nor was the harmonic approximation. We know of no measured barrier or rate that is surely this defect's, so these values are unchecked."], "members": [{"member": "In:Ga:Zn = 0:1:2, cooled at 30 K/ps", "note": "Over 10 of 14 sites, with a standard error of about 0.90.", "r²SCAN": 6.4, "HSE06": 6.3, "DD-PBE0": 6.1, "HISS": 5.7, "HSE06, relaxed": 6.3}, {"member": "In:Ga:Zn = 1:3:6, cooled at 10 K/ps", "note": "Over 14 of 16 sites, with a standard error of about 0.95. At 1 of the 16 sites the hop is too fast for the theory in some method, and the mean takes its formula's rate all the same, up to kT/h.", "r²SCAN": 7.1, "HSE06": 6.9, "DD-PBE0": 6.8, "HISS": 6.5, "HSE06, relaxed": 6.9}, {"member": "In:Ga:Zn = 1:1:2, cooled at 30 K/ps", "note": "Over 13 of 16 sites, with a standard error of about 0.72.", "r²SCAN": 4.6, "HSE06": 4.5, "DD-PBE0": 4.5, "HISS": 4.4, "HSE06, relaxed": 4.5}, {"member": "In:Ga:Zn = 2:1:2, cooled at 10 K/ps", "note": "Over 12 of 14 sites, with a standard error of about 0.77.", "r²SCAN": 7.5, "HSE06": 7.6, "DD-PBE0": 7.5, "HISS": 7.4, "HSE06, relaxed": 7.6}, {"member": "In:Ga:Zn = 3:1:2, cooled at 10 K/ps", "note": "Over 13 of 14 sites, with a standard error of about 0.95.", "r²SCAN": 5.6, "HSE06": 5.6, "DD-PBE0": 5.6, "HISS": 5.3, "HSE06, relaxed": 5.6}], "agreement": {"margin": 1.35, "all methods": {"on_each_member's_sign": {"agree": 5, "disagree": 0}, "on_each_pair's_order": {"agree": 3, "disagree": 0, "too_close_to_tell": 7}}, "HSE06 against r²SCAN": {"on_each_member's_sign": {"agree": 5, "disagree": 0}, "on_each_pair's_order": {"agree": 4, "disagree": 0, "too_close_to_tell": 6}, "mean_difference": -0.06, "mean_absolute_difference_as_percent_of_the_mean_size": 1.6, "mean_absolute_difference_in_changes_between_members_as_percent_of_their_mean_size": 9.6}, "DD-PBE0 against r²SCAN": {"on_each_member's_sign": {"agree": 5, "disagree": 0}, "on_each_pair's_order": {"agree": 4, "disagree": 0, "too_close_to_tell": 6}, "mean_difference": -0.14, "mean_absolute_difference_as_percent_of_the_mean_size": 2.2, "mean_absolute_difference_in_changes_between_members_as_percent_of_their_mean_size": 12.3}, "HISS against r²SCAN": {"on_each_member's_sign": {"agree": 5, "disagree": 0}, "on_each_pair's_order": {"agree": 3, "disagree": 0, "too_close_to_tell": 7}, "mean_difference": -0.38, "mean_absolute_difference_as_percent_of_the_mean_size": 6.1, "mean_absolute_difference_in_changes_between_members_as_percent_of_their_mean_size": 21.9}, "HSE06, relaxed against r²SCAN": {"on_each_member's_sign": {"agree": 5, "disagree": 0}, "on_each_pair's_order": {"agree": 4, "disagree": 0, "too_close_to_tell": 6}, "mean_difference": -0.06, "mean_absolute_difference_as_percent_of_the_mean_size": 1.6, "mean_absolute_difference_in_changes_between_members_as_percent_of_their_mean_size": 9.6}}}, {"quantity": "the mean over sites of the formation energy at charge −1, in eV", "methods_and_checks": ["Plane-wave PAW DFT in our DFT code, in periodic amorphous cells of about 72 metal atoms that a learned potential quenched and r²SCAN relaxed. r²SCAN found the structures, and the hybrids are single points there. DD-PBE0 has 1/ε∞ of exact exchange, and HISS is a double range-separated hybrid. Each site is an O that was chosen at random, apart from its cell's others. \"HSE06, relaxed\" is no single point, but has each structure converged again in HSE06. At each charge DFT relaxed starting structures about the site. Where a first round of those gave a form of the wanted sort, with an even number of electrons, a learned potential proposed more. The lowest form of that sort was taken, which needn't be the lowest in the cell. Where hops were searched, it then settled, step by step, into any lower minimum that it reaches with its charge kept, either over less than 0.2 eV or, if that minimum is no hop away, by a way no higher than its lowest hop. The film wasn't annealed about it. Only the ion F⁻ was searched, between the film's atoms or in the place of an O that it pushes out. The first starts lay within about 3.5 Å of the chosen O, and were followed wherever they relaxed to. A formation energy has the Fermi level at the same method's conduction edge, counts F from ½F₂ at rest, and has Kumagai and Oba's correction for a charge's images. A site that has no such form, as one that traps nothing, has no value. Two sites that lead to one form count once. The methods share their sites, so they can agree on a difference that is only the sites' scatter. At 30 sites of ten such defects in three compositions, r²SCAN's search was repeated with up to twice the starts and other random shakes. Of their 55 forms, 51 kept their energy within 0.05 eV. The other four differed by 0.3 to 0.5 eV (20 to 35% of r²SCAN's mean gap), two each way, so a search can miss a lower form. In cells four times as large, relaxed again in r²SCAN at the lower cutoff and with no new search, 55 formation energies moved by 0.13 eV, and 39 levels by 0.12 (root mean squares; both about 9% of that gap). Those of charged added O, of two holes and of two trapped electrons moved by up to 0.5. At the same structures, 16 r²SCAN levels differed in VASP by 0.04 eV, and 47 formation energies by 0.08 (root mean squares; 3 and 6% of that gap). No energy or level of this defect in an amorphous film was compared with a measurement, so those and their trends with composition are unchecked. In crystals, the enthalpies of making ZnF₂ and GaF₃ from their metals' oxides and F₂, with O₂ given off, were compared with measured ones, at 298 K and with r²SCAN's harmonic modes. HSE06's were 2.5% off (0.05 eV for each F; a root mean square), within our bar of 0.2 eV, r²SCAN's and DD-PBE0's 3%, and HISS's 6%. HSE06's gap of amorphous InGaZnO₄ is 21% under measured ones, and DD-PBE0's and HISS's are 8 to 9% over."], "members": [{"member": "In:Ga:Zn = 0:1:2, cooled at 30 K/ps", "note": "Over 12 of 14 sites, with a standard error of about 0.08. Hops were searched at 14 sites, which lets a form settle lower.", "r²SCAN": -3.53, "HSE06": -3.58, "DD-PBE0": -4.17, "HISS": -4.21, "HSE06, relaxed": -3.59}, {"member": "In:Ga:Zn = 1:3:6, cooled at 10 K/ps", "note": "Over 15 of 16 sites, with a standard error of about 0.08. Hops were searched at 16 sites, which lets a form settle lower.", "r²SCAN": -3.44, "HSE06": -3.45, "DD-PBE0": -3.95, "HISS": -4.05, "HSE06, relaxed": -3.47}, {"member": "In:Ga:Zn = 1:1:2, cooled at 30 K/ps", "note": "Over 15 of 16 sites, with a standard error of about 0.08. Hops were searched at 15 sites, which lets a form settle lower.", "r²SCAN": -3.24, "HSE06": -3.22, "DD-PBE0": -3.68, "HISS": -3.84, "HSE06, relaxed": -3.24}, {"member": "In:Ga:Zn = 2:1:2, cooled at 10 K/ps", "note": "Over 12 of 14 sites, with a standard error of about 0.07. Hops were searched at 14 sites, which lets a form settle lower.", "r²SCAN": -2.95, "HSE06": -2.89, "DD-PBE0": -3.28, "HISS": -3.53, "HSE06, relaxed": -2.92}, {"member": "In:Ga:Zn = 3:1:2, cooled at 10 K/ps", "note": "Over 14 of 14 sites, with a standard error of about 0.07. Hops were searched at 13 sites, which lets a form settle lower.", "r²SCAN": -3.03, "HSE06": -2.98, "DD-PBE0": -3.35, "HISS": -3.67, "HSE06, relaxed": -3.0}], "agreement": {"margin": 0.12, "all methods": {"on_each_member's_sign": {"agree": 5, "disagree": 0}, "on_each_pair's_order": {"agree": 8, "disagree": 0, "too_close_to_tell": 2}}, "HSE06 against r²SCAN": {"on_each_member's_sign": {"agree": 5, "disagree": 0}, "on_each_pair's_order": {"agree": 8, "disagree": 0, "too_close_to_tell": 2}, "mean_difference": 0.014, "mean_absolute_difference_as_percent_of_the_mean_size": 1.2, "mean_absolute_difference_in_changes_between_members_as_percent_of_their_mean_size": 17.8}, "DD-PBE0 against r²SCAN": {"on_each_member's_sign": {"agree": 5, "disagree": 0}, "on_each_pair's_order": {"agree": 8, "disagree": 0, "too_close_to_tell": 2}, "mean_difference": -0.448, "mean_absolute_difference_as_percent_of_the_mean_size": 13.8, "mean_absolute_difference_in_changes_between_members_as_percent_of_their_mean_size": 52.2}, "HISS against r²SCAN": {"on_each_member's_sign": {"agree": 5, "disagree": 0}, "on_each_pair's_order": {"agree": 8, "disagree": 0, "too_close_to_tell": 2}, "mean_difference": -0.622, "mean_absolute_difference_as_percent_of_the_mean_size": 19.2, "mean_absolute_difference_in_changes_between_members_as_percent_of_their_mean_size": 15.3}, "HSE06, relaxed against r²SCAN": {"on_each_member's_sign": {"agree": 5, "disagree": 0}, "on_each_pair's_order": {"agree": 8, "disagree": 0, "too_close_to_tell": 2}, "mean_difference": -0.006, "mean_absolute_difference_as_percent_of_the_mean_size": 0.9, "mean_absolute_difference_in_changes_between_members_as_percent_of_their_mean_size": 15.3}}}]}